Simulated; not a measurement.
{"formula": "Ag7Zn2Ga3", "space_group": "P2/m", "property": "plasma frequency and Fermi velocity", "method": {"name": "r²SCAN", "program": "The DFT code and BoltzTraP2 26.3.1", "known_error": "In our tests on 28 metals, its plasma frequencies missed the measured ones by 13% in the median and were mostly too high, most of all in the magnets Fe and FeSn, at 1.7 and 2.6 times the measured."}, "notes": ["BoltzTraP2 interpolated the bands from 5896 irreducible k-points. The sums over the Fermi surface are at 300 K, without spin–orbit coupling. The plasma frequency is Drude's, unscreened. All electrons are taken to have one mean free path λ, which isn't calculated. Correlations that make electrons heavier are left out."], "values": {"plasma_frequency_eV": 6.41, "rms_fermi_velocity_1e5_m_per_s": 9.88, "resistivity_times_mean_free_path_1e-16_ohm_m2": 12.6, "lowest_plasma_frequency_eV": 6.13, "highest_plasma_frequency_eV": 6.74, "resistivity_times_mean_free_path_along_best_axis_1e-16_ohm_m2": 10.6, "resistivity_times_mean_free_path_along_worst_axis_1e-16_ohm_m2": 14.4}, "structure": {"cell": {"a": 5.269, "b": 2.861, "c": 13.498, "beta": 95.13}, "sites": [["Ag", "1a", 0, 0, 0], ["Ag", "2m", 0.29, 0, 0.834], ["Ag", "2n", 0.2179, 0.5, 0.1763], ["Ag", "2n", 0.2464, 0.5, 0.4856], ["Zn", "2n", 0.0886, 0.5, 0.673], ["Ga", "1e", 0.5, 0.5, 0], ["Ga", "2m", 0.4579, 0, 0.3388]], "relaxed_in": "r²SCAN", "starting_structure": "a calculated one from the Alexandria database"}, "ground_state": {"method": "r²SCAN", "program": "dft", "energy_above_hull_meV_per_atom": 92, "magnetic_order": "none"}, "notes_on_the_results": {"notes": ["The plasma frequency is 6.74 eV along b, 6.36 at 14° from c and 6.13 at 14° from the normal to the bc plane, with a root mean square of 6.41. On their own k-mesh, these sums have 0.27 states per eV and atom at the Fermi level.", "The resistivity times λ is 10.6 × 10⁻¹⁶ Ω m² along b, 13.5 at 9° from a and 14.4 at 9° from the normal to the ab plane, with a harmonic mean of 12.6."]}, "run_times": {"this_property": ["r²SCAN single point with band energies, 18 runs (12 atoms, 216 k-points): from 17 s (bands at 112 k-points) to 70 s (bands at 737 k-points) on 16 vCPUs (Intel Xeon), summing to 12 min.", "BoltzTraP2, band interpolation and Boltzmann transport, 4 runs (12 atoms, 7 bands): from 12 s (726 irreducible k-points) to 29 s (2,144 irreducible k-points) on 4 vCPUs, summing to 79 s.", "BoltzTraP2, band interpolation and Boltzmann transport (12 atoms, 7 bands, 5,896 irreducible k-points): 93 s on 32 vCPUs (Intel Xeon).", "Together these used 4.2 vCPU-hours."]}}